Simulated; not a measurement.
{"formula": "As2Te3", "space_group": "C2/m", "property": "point defect", "of": {"defect": "Cr on As's site", "site": ["As", "4i", 0.295, 0, 0.8586]}, "method": {"name": "DD-RSH-CAM supercell at one k-point, with the atoms relaxed from where r²SCAN+rVV10 left them after a search in PBEsol, and corrected for its size, with r²SCAN+rVV10's changes of energy in a larger supercell of 100 atoms", "program": "VASP 6.6.1, with our DFT code for the band gap and the permittivities, and pydefect 0.10.1 for the correction", "known_error": "Only four levels of V to Ni in semiconductors were checked, which were 0.5 eV from measured ones on average and up to 1.2; those tests had no larger supercell and no relaxation in the hybrid. This method failed a later check on impurities in Ge, which was that check's only host with a gap under 1 eV. It missed 3 of 7 measured levels, and we allowed at most a fifth. With each missed one put at a band edge, it was off by 30% of the gap on average, and a guess of mid-gap by 38%. That leaves out 23 more, which it hadn't settled or hadn't been run for. This method failed a later check on 3d metals on a host atom's site, though it would have passed without the cases in Ge. It missed 4 of 13 measured levels, and we allowed at most a fifth. With each missed one put at a band edge, it was off by 27% of the gap on average, and a guess of mid-gap by 28%. That leaves out 32 more, which it hadn't settled or hadn't been run for. Of the 8 in hosts other than Ge it missed 1, and was off by 19%, against that guess's 23%."}, "notes": ["Where Cr has a partly filled d or f shell, its levels are less sure, since its starting structures and spins come from semilocal functionals, and a hybrid too can misplace such a shell.", "Only the nearest neighbours are listed, so longer bonds may be left out. An element's sites are numbered in the order in which the structure lists them.", "The remaining notes are on the crystal's structure and ground state.", "Without spin–orbit coupling, a narrow gap in r²SCAN+rVV10 of a compound of Sb, Te, Hg or Tl can be too wide as well as too narrow.", "With spin–orbit coupling a gap in r²SCAN+rVV10 is usually too narrow, so it needn't be nearer the real one than the gap without."], "structure": {"cell": {"a": 14.624, "b": 4.022, "c": 9.994, "beta": 94.77}, "sites": [["As", "4i", 0.1179, 0, 0.4386], ["As", "4i", 0.295, 0, 0.8586], ["Te", "4i", 0.1284, 0, 0.9681], ["Te", "4i", 0.2787, 0, 0.336], ["Te", "4i", 0.465, 0, 0.712]], "relaxed_in": "r²SCAN+rVV10", "starting_structure": "a measured one from the Crystallography Open Database"}, "values": {"host_band_gap_eV": 0.63, "stable_charges": [0], "transition_levels": []}, "ground_state": {"method": "r²SCAN+rVV10", "program": "our DFT code", "energy_above_hull_meV_per_atom": 0, "magnetic_order": "none"}, "notes_on_the_results": {"notes": ["Charges from +3 to −3 were calculated, in a supercell of 50 atoms whose images lie 10.0 Å apart. There, at one mean-value k-point, away from Γ, VASP relaxed 101 defect structures with PBEsol, and then, with r²SCAN+rVV10, the best at each charge that the defect held. A relaxation stops, often at its first step in the second functional, once it is predicted to gain under 4 meV more in the first or 8 meV in the second, and that gain is counted. One that runs out of steps may have up to 50 meV left. The size correction (after Kumagai and Oba) uses a static permittivity of 21 to 137 by axis. Each of two sites of As had its own search through the charges. The numbers here are for the site As2, on which the defect costs least in r²SCAN+rVV10, to within 0.05 eV, at a charge of 0.", "VASP then relaxed the perfect cell and ten of the defect's structures in DD-RSH-CAM, on the same lattice but without dispersion forces. The perfect cell's atoms moved by up to 0.04 Å, which gained 0.07 eV, and the defect's structures were given the same moves beforehand. The valence-band top is the perfect cell's highest level, moved by r²SCAN's step from its k-point to the true top, and the gap of 0.6 eV is DD-RSH-CAM's by our DFT code. These values leave out spin–orbit coupling, which narrows the ground state's gap by 0.14 eV. DD-RSH-CAM's share of exact exchange falls from 100% at short range to 3% at long range, which is the inverse of the crystal's electronic permittivity, and is half way between at 0.4 Å.", "With r²SCAN+rVV10, VASP also relaxed the states that are stable or nearly so in a larger supercell, of 100 atoms whose images lie 14.6 Å apart, and corrected them likewise. That changed their energies by +0.18 eV at 0. DD-RSH-CAM wasn't run in that cell, and its energies at those charges are given the same changes.", "The defect is neutral at every Fermi level, with no level found in the gap. No positive state was found to be stable in the gap. No negative state was found to be stable in the gap.", "Counting from the valence-band top, the study from r²SCAN+rVV10's energies, in HSE06's gap of 0.8 eV, has no level in the gap.", "At a charge of 0, with three unpaired electrons and 79% of the atoms' spin on one Cr, it has 6 Te at 2.73 to 2.84 Å, where As had 6 Te at 2.74 to 2.96 Å.", "In DD-RSH-CAM some of the charge is in a band at a charge of +3 and −2, so those are left out.", "The defect's own relaxation in DD-RSH-CAM gained 0.36 eV at +1, 0.15 eV at 0, 1.13 eV at −1 and 1.06 eV at −3.", "The levels on the other site are only for information, and are from r²SCAN+rVV10's energies in the first supercell, counted from HSE06's valence-band top. On As1 it costs 0.88 eV more in mid-gap, and has (0/−1) at 0.57 eV.", "These further numbers aren't settled. States at a charge of +1 and −1 aren't counted, since some of the charge is in a band. If they are counted, then by DD-RSH-CAM's own states, at +3, +1, 0, −1, −2 and −3, (+1/0) lies 0.12 eV above the valence-band top, and (0/−1) lies 0.12 eV below the conduction-band bottom. The energy of so spread an electron depends on the cell. At its one k-point, the perfect crystal's lowest empty level lies 0.12 eV above the conduction-band bottom, and the electron gains up to 0.06 eV by exchange with itself. The energy of so spread a hole depends on the cell. At its one k-point, the perfect crystal's highest filled level lies 0.13 eV below the valence-band top, and the hole gains up to 0.06 eV by exchange with itself.", "The functionals r²SCAN+rVV10, HSE06 and DD-RSH-CAM agree that this defect stays neutral, with no donor or acceptor level. Further charges may be stable in r²SCAN+rVV10. These results aren't independent: each hybrid starts from r²SCAN+rVV10's structures and spins and tries no other charge, and r²SCAN+rVV10 takes HSE06's band edges."]}, "run_times": {"this_property": ["Our DFT code, r²SCAN DFPT permittivity and Born charges with their ground state (10 atoms, 120 k-points, 1,120-point k-mesh for the density and further k-points of its own for the field's response): 10 s on one H100 GPU.", "Our DFT code, RPA@r²SCAN dielectric matrix at one q-point with its ground state (10 atoms, 3 k-points, 1,222 empty bands, 150 eV screening cutoff): 33 s on 16 vCPUs (AMD EPYC).", "Our DFT code, DD-RSH-CAM single point (10 atoms, 60 k-points): 5.1 min on 16 vCPUs (AMD EPYC).", "Our DFT code, DD-RSH-CAM's screened stand-in single point with band energies (10 atoms, 60 k-points, bands at 12 k-points): 3.2 min on 16 vCPUs (AMD EPYC).", "Our DFT code, r²SCAN single point, 2 runs (10 atoms): 6 s (40 k-points) and 16 s (120 k-points) on 4 vCPUs.", "Our DFT code, r²SCAN single point with band energies, 2 runs (10 atoms, 96 k-points): 3 s (bands at 26 k-points) and 3 s (bands at 141 k-points) on one H100 GPU.", "Our DFT code, r²SCAN single point with band energies, 2 runs (10 atoms, 96 k-points): 7 s (bands at 86 k-points) and 7 s (bands at 70 k-points) on 16 vCPUs (AMD EPYC).", "Our DFT code, r²SCAN single point with band energies (10 atoms, 81 k-points, bands at 4 k-points): 10 s on 4 vCPUs (Intel Xeon 6975P-C).", "Our DFT code, HSE06 single point with band energies (10 atoms, 60 k-points, bands at 12 k-points): 4.5 min on 16 vCPUs (AMD EPYC).", "Our DFT code, r²SCAN DFPT Γ-point phonons, permittivity and Born charges with their ground state (10 atoms, 120 k-points, 1,120-point k-mesh for the density and further k-points of its own for the field's response): 12 s on one H100 GPU.", "pydefect, finite-size charge corrections, 118 runs: 2 to 5 s each on 4 vCPUs, summing to 5.0 min.", "Its runs, timed or not, include those on the perfect crystal, and the semilocal search for the defect's structures."]}}